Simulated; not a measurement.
{"formula": "AgZrO(PO4)", "space_group": "C2/c", "property": "relaxed structure and formation energy", "method": {"name": "r²SCAN", "program": "dft", "known_error": "On oxides and halides in our tests, it missed measured formation enthalpies by 0.07 eV per atom and volumes by 1% on average. Its competing phases and elements may have used one too. Put on one zero, their energies agreed within 0.13 meV per atom in nine of ten, but about one magnetic run in fifty ended in another state."}, "notes": ["A learned potential took the relaxation's first steps, and DFT finished it. No distortion of lower symmetry was looked for, except any that an order of spins or orbitals brings, so the crystal may be unstable against one.", "The hull is built from a list of measured and predicted phases of these elements, in the same method. Most of those were relaxed by a learned potential and then loosely by DFT, which in a few left the potential's cell as it was.", "In our tests the cohesive energies of 22 transition metals missed by 0.4 eV per atom on average, and a compound carries its elements' errors in proportion.", "A label such as O1 counts that element's sites, in the structure's order.", "The formation energy is relative to fcc Ag, ω-Zr (lower in r²SCAN than its usual form), black P (measured enthalpies usually start from red P or else from white P, which lies higher) and O₂ molecules.", "Our list of phases has no other structure of this formula, so none was compared.", "r²SCAN puts Cu's and Ag's filled d levels too high, so such a compound's gap is typically 0.8 to 1.5 eV too narrow, and can close."], "structure": {"cell": {"a": 7.148, "b": 8.741, "c": 7.641, "beta": 116.9}, "sites": [["Ag", "4e", 0, 0.3264, 0.25], ["Zr", "4a", 0, 0, 0], ["P", "4e", 0, 0.6748, 0.25], ["O", "4e", 0, 0.0749, 0.25], ["O", "8f", 0.0736, 0.224, 0.6281], ["O", "8f", 0.1792, 0.4317, 0.8863]], "relaxed_in": "r²SCAN", "before_relaxation": {"source": "a calculated one from the Alexandria database", "space_group": "C2/c", "cell": {"a": 7.364, "b": 8.771, "c": 7.818, "beta": 117.67}, "sites": [["Ag", "4e", 0, 0.3225, 0.25], ["Zr", "4a", 0, 0, 0], ["P", "4e", 0, 0.6716, 0.25], ["O", "4e", 0, 0.072, 0.25], ["O", "8f", 0.0618, 0.2269, 0.6229], ["O", "8f", 0.1805, 0.436, 0.8784]]}}, "values": {"formation_energy_eV_per_atom": -2.518, "energy_above_hull_meV_per_atom": 39, "cohesive_energy_eV_per_atom": 5.79, "band_gap_eV": 3.45, "gap_is_direct": true, "least_direct_gap_eV": 3.45, "density_g_per_cm3": 4.84, "volume_Å3_per_atom": 13.31, "magnetic_order": "none", "dimensions_of_bonding": 3, "is_polar": false, "nearest_neighbours_Å": {"P–O": 1.54, "Zr–O": 2.02, "Ag–O": 2.2}, "neighbours": {"Ag": "7 O (3 at 2.20 to 2.45 and 4 at 2.79 to 2.84 Å)", "Zr": "6 O (2 at 2.02, 2 at 2.14 and 2 at 2.15 Å) [ZrO₆ octahedron, angles 86 to 94°]", "P": "4 O at 1.54 Å", "O1": "2 Zr at 2.02 Å and 1 Ag at 2.20 Å", "O2": "1 P at 1.54 Å, 1 Zr at 2.15 Å (P–O–Zr 136°) and 2 Ag at 2.79 and 2.84 Å", "O3": "1 P at 1.54 Å, 1 Zr at 2.14 Å (P–O–Zr 149°) and 1 Ag at 2.45 Å"}, "shortest_distances_of_other_pairs_Å": {"Ag–P": 3.05, "Ag–Zr": 3.43, "Zr–Zr": 3.82}, "lowest_mixture_of_other_formulas": [{"formula": "AgZr2(PO4)3", "space_group": "R-3c", "share_of_atoms": 0.562, "formation_energy_eV_per_atom": -2.75, "structure_is_by_analogy": true}, {"formula": "Ag3PO4", "space_group": "C2/c", "share_of_atoms": 0.25, "formation_energy_eV_per_atom": -1.234, "structure_is_by_analogy": true}, {"formula": "ZrO2", "space_group": "P2_1/c", "share_of_atoms": 0.188, "formation_energy_eV_per_atom": -3.742, "structure_is_from": "the Materials Project"}], "energy_above_that_mixture_meV_per_atom": 39}, "notes_on_the_results": {"notes": ["Through its 7 O, Ag shares edges with 2 Ag, 4 Zr and 1 P, and corners with 4 P. Through its 6 O, Zr shares edges with 4 Ag, and corners with 2 Zr (Zr–O–Zr 142°) and 4 P. Through its 4 O, P shares an edge with 1 Ag, and corners with 4 Ag and 4 Zr.", "The Ag₃PO₄ in the mixture lies 12 meV per atom below a measured form, which is in space group P-43n (COD 1007043).", "No moments survive from a start with parallel spins.", "The band gap is direct, at Γ."]}, "run_times": {"relaxation_and_ground_state": ["The learned potential PET-MAD, first guess at the structure, which DFT may not use (16 atoms): 13 s on 4 vCPUs (Intel Xeon).", "r²SCAN single point (16 atoms, 45 k-points, spin-polarised): 15 s on 4 vCPUs (AMD EPYC).", "r²SCAN single point (16 atoms, 175 k-points): 7 s on 16 vCPUs (AMD EPYC).", "r²SCAN relaxation (16 atoms, 45 k-points, 6 steps): 7 s on 16 vCPUs (AMD EPYC).", "r²SCAN single point with band energies (16 atoms, 45 k-points, bands at 103 k-points): 9 s on 16 vCPUs (AMD EPYC).", "r²SCAN single point with band energies (16 atoms, 45 k-points, bands at 5 k-points): 11 s on 4 vCPUs (AMD EPYC).", "Together these used 8.7 vCPU-minutes."]}}